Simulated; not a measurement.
{"material": "amorphous SiO₂/largely crystalline HfO₂ with an oxide layer of 75% Ba and 25% Ca", "family": "dipole layers between amorphous silica and largely crystalline hafnia", "design": {"dopant": "Ca", "codopant": "Ba", "share": 75}, "added_cations_1e14_per_cm2": {"Ba": 5.44, "Ca": 1.81}, "method": "Learned potentials made this structure. NEP89 quenched the two films, and PET-MAD relaxed them, and then, with every mass set to 25 u, melted the middle of the stack at 5000 K, held it at 3200 K for 4.5 ps, cooled it to 1400 K in 9 ps and then to 100 K, and relaxed it. r²SCAN at 500 eV (PAW, Γ point, dipole correction) then relaxed it for up to 12 steps, towards 0.12 eV/Å. Atoms tagged 0 stayed where the potentials put them, and those tagged 2 moved as one body. The undoped stacks' and crystalline oxides' values were calculated beforehand in the DFT code, with the same PAW files. A threshold shift is the vacuum step of a blank, which is the same stack with a layer of HfO₂, less this stack's.", "check_against_measurements": "This method missed its check: for six elements, differences between mean shifts were 0.32 V off, where 0.25 was allowed and predicting no change gives 0.44. That supports a large change's direction, and not its size. The other quantities are unchecked. No measured shift was compared for Ba. No measured shift was compared for Ca.", "limits": "There is no silicon channel, gate metal or fixed charge, and the layer was put at the interface by hand. The potentials have no explicit long-range electrostatics. PET-MAD's energies favour large dipoles more than r²SCAN's do, so it probably exaggerates differences between layers. The slab's free faces can set its gap. The melt's height is fixed by an assumed volume for each oxide, which the added thickness mostly repeats.", "note": "This is one small glass. Its step scatters from glass to glass by 0.6 to 1.2 V, depending on the layer, so only the mean of many is a prediction. A state's shares are as the DFT code divides it among the atoms, and another division would give other shares.", "zero_of_the_shifts": "The blank only adds HfO₂ to HfO₂, which should shift nothing, yet its vacuum step lies 0.26 ± 0.05 V from that of the stack with no layer, for an unknown cause. So the zero of these shifts is unsure by about that much, and those from the blank were mostly more negative than the measured ones.", "threshold_shift_of_all_cells_V": {"mean": -1.33, "standard_error": 0.085, "cells": 128, "mean_from_the_stack_with_no_layer": -1.065}, "r2SCAN": {"vacuum_step_hafnia_less_silica_eV": -0.577, "slab_gap_eV": 4.293, "highest_filled_state_shares": {"O": 0.94, "Si": 0.0, "Hf": 0.04, "Ba": 0.01, "Ca": 0.0}, "lowest_empty_state_shares": {"O": 0.39, "Si": 0.0, "Hf": 0.61, "Ba": 0.0, "Ca": 0.0}, "threshold_shift_V": -1.045, "largest_force_left_eV_per_angstrom": 0.06, "dopants": {"Ba": {"effective_coordination_number": 5.13, "oxygen_bond_angstrom": 2.676, "share_of_its_oxygens_on_Si": 0.43, "share_of_its_oxygens_on_Hf": 0.57}, "Ca": {"effective_coordination_number": 4.09, "oxygen_bond_angstrom": 2.283, "share_of_its_oxygens_on_Si": 0.78, "share_of_its_oxygens_on_Hf": 0.22}}, "Si_O_Si_bridges": 44, "oxygens_on_one_Si": 8, "O_O_bonds": 0}, "structure_from_the_learned_potentials": {"cell_angstrom": [10.5, 10.5, 29.0], "elements": "O Si O Si O O O Si Si Si Si O O O O O O O Si O O O O O O O O Si Si O O O Si Si Si Si O O O O O Si O Si Si O O Si O O O Si Si Si O O Si O O O O O O O O O O Si Si O O Si O O O O Hf O Hf O Hf O O O O O O O Hf O O O O Hf O Hf Hf Hf Hf Hf O O O O O O O O Hf Hf O O O O O O O O Hf Hf O O Hf O Hf O O Hf O Hf O Hf O O Hf O Hf O Hf Hf O Hf O O Ba O Ba O O Ca Ba O Ba Ca O Ba O O O Ba", "tags": "1110001101110111100011001101110100101100111100011110000000010000010000011221121111111212211212212211222212111121112221121222222221121121221211221111111111111111", "positions_angstrom": [[6.209, 8.134, 13.328], [4.37, 2.078, 11.392], [7.823, 2.567, 10.052], [8.991, 2.382, 6.221], [5.299, 9.043, 7.12], [9.316, 6.219, 5.135], [0.626, 1.581, 13.758], [9.522, 5.496, 12.609], [4.609, 7.704, 7.703], [0.787, 5.705, 10.045], [8.754, 2.847, 11.342], [2.035, 9.728, 9.785], [9.418, 9.768, 7.483], [10.348, 2.447, 11.199], [7.045, 5.315, 9.569], [1.676, 7.047, 9.803], [4.327, 5.197, 9.412], [3.86, 3.095, 8.009], [1.38, 1.75, 6.58], [6.755, 5.609, 5.128], [8.601, 1.854, 12.685], [4.22, 7.994, 9.29], [10.026, 8.776, 5.134], [5.055, 3.831, 5.869], [5.35, 3.13, 10.512], [8.681, 0.328, 9.751], [8.08, 2.36, 7.575], [2.745, 8.262, 10.149], [7.799, 8.236, 13.138], [7.986, 9.101, 11.681], [10.437, 7.407, 7.333], [0.402, 5.63, 11.666], [5.292, 5.45, 5.801], [2.692, 6.386, 6.152], [2.58, 0.716, 9.287], [8.342, 5.941, 8.761], [5.527, 5.424, 11.768], [9.812, 5.611, 9.391], [0.071, 2.704, 6.494], [8.96, 0.892, 5.517], [1.829, 4.5, 9.605], [10.229, 1.37, 12.483], [8.582, 6.815, 12.709], [9.222, 9.736, 10.815], [9.948, 10.167, 5.985], [8.339, 5.241, 7.32], [8.464, 3.611, 5.302], [7.774, 1.38, 8.892], [8.555, 4.36, 11.893], [10.267, 10.361, 11.881], [3.255, 8.15, 11.654], [4.161, 2.634, 6.487], [5.199, 0.071, 7.635], [8.218, 5.172, 5.701], [0.951, 0.298, 5.982], [2.693, 2.35, 5.815], [10.4, 7.28, 5.702], [2.547, 5.174, 7.245], [3.906, 0.121, 8.614], [10.034, 8.689, 9.864], [8.208, 7.57, 8.602], [5.4, 6.366, 7.168], [3.919, 6.022, 5.118], [6.625, 0.3, 8.343], [1.715, 1.569, 8.144], [2.985, 1.734, 10.477], [4.995, 1.237, 6.509], [9.597, 8.398, 8.333], [3.162, 4.442, 8.573], [3.12, 7.67, 7.046], [1.366, 6.71, 5.301], [5.659, 4.757, 10.331], [5.084, 2.932, 16.181], [1.917, 9.7, 23.878], [1.918, 6.202, 23.882], [8.276, 6.224, 19.746], [4.365, 4.658, 19.808], [1.915, 2.7, 23.878], [9.493, 7.946, 19.549], [0.258, 6.175, 20.21], [4.491, 0.782, 19.675], [2.722, 4.141, 18.778], [6.964, 6.145, 15.979], [8.593, 7.566, 17.665], [5.226, 4.76, 17.971], [4.322, 4.453, 21.868], [8.225, 2.474, 19.538], [9.572, 4.458, 21.867], [3.068, 7.951, 23.454], [3.15, 6.466, 19.732], [0.143, 0.992, 18.038], [9.575, 7.95, 21.869], [4.034, 5.191, 14.825], [3.064, 0.951, 23.451], [6.843, 0.953, 22.065], [3.624, 4.323, 16.545], [0.482, 9.7, 22.348], [5.733, 6.202, 22.353], [4.601, 7.971, 19.725], [1.558, 6.093, 18.582], [9.569, 0.957, 21.866], [1.597, 4.453, 22.064], [9.608, 9.704, 23.816], [9.606, 2.705, 23.818], [8.425, 9.728, 19.296], [9.61, 6.202, 23.824], [7.749, 1.939, 16.437], [2.035, 3.0, 16.446], [1.651, 9.875, 18.221], [9.188, 4.381, 19.632], [6.847, 4.454, 22.062], [0.718, 7.967, 18.276], [0.277, 2.72, 20.186], [5.655, 6.188, 20.224], [4.318, 0.952, 21.868], [7.169, 6.202, 23.881], [4.359, 9.703, 23.826], [3.289, 9.407, 19.263], [6.532, 2.762, 17.662], [8.314, 0.953, 23.45], [5.722, 0.966, 18.172], [4.359, 6.2, 23.822], [8.318, 7.951, 23.452], [1.602, 7.952, 22.062], [3.065, 4.45, 23.452], [7.166, 2.704, 23.879], [6.849, 7.951, 22.064], [5.729, 2.703, 22.352], [7.168, 9.701, 23.879], [9.424, 0.869, 19.771], [0.147, 4.472, 18.144], [5.73, 9.701, 22.353], [5.172, 2.764, 20.107], [5.597, 9.676, 20.3], [0.479, 2.703, 22.349], [0.333, 9.743, 20.201], [8.316, 4.453, 23.452], [1.593, 0.952, 22.062], [1.358, 2.68, 18.42], [0.481, 6.203, 22.352], [2.679, 1.28, 18.899], [6.992, 6.252, 17.972], [4.324, 7.958, 21.871], [4.356, 2.702, 23.82], [4.422, 7.637, 15.597], [2.628, 6.12, 16.901], [9.872, 2.965, 15.599], [9.899, 5.114, 14.12], [5.067, 0.686, 11.745], [9.044, 6.84, 15.534], [3.006, 1.207, 14.655], [2.434, 9.823, 16.478], [7.413, 9.846, 16.885], [5.378, 9.047, 11.453], [5.575, 7.802, 17.974], [3.068, 5.391, 12.451], [8.517, 8.738, 14.484], [3.909, 2.886, 12.724], [7.874, 4.386, 17.992], [6.244, 4.191, 13.979]]}, "structure_after_r2SCAN": {"cell_angstrom": [10.5, 10.5, 29.0], "elements": "O Si O Si O O O Si Si Si Si O O O O O O O Si O O O O O O O O Si Si O O O Si Si Si Si O O O O O Si O Si Si O O Si O O O Si Si Si O O Si O O O O O O O O O O Si Si O O Si O O O O Hf O Hf O Hf O O O O O O O Hf O O O O Hf O Hf Hf Hf Hf Hf O O O O O O O O Hf Hf O O O O O O O O Hf Hf O O Hf O Hf O O Hf O Hf O Hf O O Hf O Hf O Hf Hf O Hf O O Ba O Ba O O Ca Ba O Ba Ca O Ba O O O Ba", "tags": "1110001101110111100011001101110100101100111100011110000000010000010000011221121111111212211212212211222212111121112221121222222221121121221211221111111111111111", "positions_angstrom": [[6.361, 8.228, 13.249], [4.462, 2.06, 11.272], [7.853, 2.562, 10.051], [8.991, 2.382, 6.221], [5.299, 9.043, 7.12], [9.316, 6.219, 5.135], [0.885, 1.674, 13.555], [9.643, 5.553, 12.466], [4.609, 7.704, 7.703], [0.838, 5.747, 9.956], [8.89, 2.882, 11.241], [2.05, 9.737, 9.787], [9.418, 9.768, 7.483], [10.47, 2.486, 11.021], [7.058, 5.298, 9.524], [1.739, 7.072, 9.688], [4.328, 5.215, 9.389], [3.86, 3.095, 8.009], [1.38, 1.75, 6.58], [6.755, 5.609, 5.128], [8.803, 1.934, 12.61], [4.254, 8.002, 9.283], [10.026, 8.776, 5.134], [5.055, 3.831, 5.869], [5.39, 3.118, 10.358], [8.766, 0.36, 9.675], [8.08, 2.36, 7.575], [2.774, 8.277, 10.134], [7.947, 8.29, 13.02], [8.081, 9.166, 11.585], [10.437, 7.407, 7.333], [0.509, 5.736, 11.564], [5.292, 5.45, 5.801], [2.692, 6.386, 6.152], [2.585, 0.721, 9.282], [8.342, 5.941, 8.761], [5.592, 5.411, 11.698], [9.842, 5.635, 9.343], [0.071, 2.704, 6.494], [8.96, 0.892, 5.517], [1.836, 4.494, 9.576], [10.422, 1.441, 12.343], [8.682, 6.852, 12.563], [9.324, 9.794, 10.748], [9.948, 10.167, 5.985], [8.339, 5.241, 7.32], [8.464, 3.611, 5.302], [7.78, 1.384, 8.884], [8.698, 4.414, 11.738], [10.399, 10.422, 11.77], [3.302, 8.153, 11.629], [4.161, 2.634, 6.487], [5.199, 0.071, 7.635], [8.218, 5.172, 5.701], [0.951, 0.298, 5.982], [2.693, 2.35, 5.815], [10.4, 7.28, 5.702], [2.547, 5.174, 7.245], [3.906, 0.121, 8.614], [10.092, 8.689, 9.833], [8.208, 7.57, 8.602], [5.4, 6.366, 7.168], [3.919, 6.022, 5.118], [6.625, 0.3, 8.343], [1.715, 1.569, 8.144], [3.015, 1.75, 10.447], [4.995, 1.237, 6.509], [9.597, 8.398, 8.333], [3.162, 4.442, 8.573], [3.12, 7.67, 7.046], [1.366, 6.71, 5.301], [5.677, 4.745, 10.266], [5.394, 2.866, 15.873], [2.446, 9.665, 23.491], [2.447, 6.168, 23.495], [8.766, 6.181, 19.399], [4.821, 4.647, 19.424], [2.444, 2.665, 23.491], [9.956, 7.904, 19.205], [0.738, 6.142, 19.862], [4.927, 0.727, 19.31], [3.158, 4.105, 18.416], [7.485, 6.067, 15.659], [9.013, 7.565, 17.352], [5.626, 4.771, 17.571], [4.851, 4.418, 21.482], [8.712, 2.409, 19.235], [10.1, 4.423, 21.48], [3.597, 7.916, 23.067], [3.628, 6.439, 19.318], [0.594, 0.943, 17.654], [10.104, 7.915, 21.482], [4.436, 5.206, 14.558], [3.593, 0.916, 23.064], [7.372, 0.918, 21.678], [3.988, 4.295, 16.222], [1.011, 9.666, 21.962], [6.262, 6.167, 21.966], [5.078, 7.945, 19.351], [1.984, 6.036, 18.24], [10.097, 0.922, 21.479], [2.126, 4.418, 21.677], [10.137, 9.67, 23.43], [10.135, 2.67, 23.431], [8.908, 9.685, 19.003], [10.139, 6.167, 23.437], [8.063, 1.956, 16.113], [2.404, 2.983, 16.086], [2.082, 9.823, 17.895], [9.633, 4.321, 19.303], [7.376, 4.419, 21.676], [1.151, 7.918, 17.924], [0.772, 2.674, 19.82], [6.144, 6.153, 19.826], [4.847, 0.917, 21.481], [7.698, 6.167, 23.494], [4.888, 9.668, 23.439], [3.76, 9.367, 18.885], [6.838, 2.739, 17.353], [8.843, 0.918, 23.063], [6.103, 0.895, 17.78], [4.888, 6.165, 23.435], [8.847, 7.916, 23.065], [2.131, 7.917, 21.675], [3.593, 4.415, 23.065], [7.695, 2.669, 23.492], [7.378, 7.916, 21.677], [6.258, 2.668, 21.965], [7.697, 9.666, 23.492], [9.913, 0.83, 19.412], [0.558, 4.423, 17.802], [6.259, 9.666, 21.966], [5.66, 2.741, 19.65], [6.079, 9.641, 19.91], [1.008, 2.668, 21.962], [0.858, 9.722, 19.821], [8.845, 4.418, 23.065], [2.122, 0.917, 21.675], [1.807, 2.625, 18.049], [1.01, 6.168, 21.966], [3.13, 1.231, 18.503], [7.448, 6.216, 17.632], [4.853, 7.923, 21.484], [4.885, 2.667, 23.434], [4.653, 7.691, 15.345], [2.909, 6.073, 16.496], [10.165, 3.055, 15.436], [10.102, 5.152, 13.935], [5.164, 0.652, 11.544], [9.5, 6.948, 15.266], [3.303, 1.127, 14.422], [2.833, 9.678, 16.133], [7.813, 9.856, 16.594], [5.468, 9.0, 11.335], [6.022, 7.764, 17.593], [3.144, 5.296, 12.411], [8.775, 8.816, 14.277], [4.076, 2.86, 12.615], [8.237, 4.309, 17.729], [6.609, 4.204, 13.812]]}, "run_times": ["melt and quench of 2 cells with the learned potential PET-MAD, 64 runs (160 atoms): 2,040 to 4,809 s each on 4 vCPUs (AMD EPYC, Intel Xeon).", "r²SCAN relaxation, 128 runs (160 atoms): 93 to 1,182 s each on 16 vCPUs (AMD EPYC, Intel Xeon).", "HSE06 single point, 4 runs (160 atoms): 399 to 710 s each on 16 vCPUs (AMD EPYC, Intel Xeon)."]}